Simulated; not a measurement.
{"formula": "V2MnRu", "space_group": "P4/mmm", "property": "surface energy and work function", "of": {"face": "(1 0 0)", "termination": "half a plane of V, with MnRu at 1.49 Å beneath it as cut"}, "method": {"name": "r²SCAN on a slab", "program": "dft", "known_error": "In our r²SCAN tests on four faces of Fe and Ni, work functions were 0.25 to 1.0 eV too low, and Fe's mean surface energy matched measurement; other magnets' are untested."}, "notes": ["The slab was started in the crystal's magnetic order, and no other was tried at the face.", "The surface stress is rough: in our test on one face of a metal, it went from 0.8 to 1.9 N/m with the mesh and the thickness.", "The moments are sizes, for each element's outermost atoms, however deep those lie. Each is within a sphere whose radius is about 0.4 of its atom's shortest bond, so a change in that bond at the face changes the value by that alone.", "The cut leaves half of one plane on each side, and a face that ends in a whole plane can have very different values.", "The slab is bare and stoichiometric. A learned potential (PET-OMat) chose its cut and starting positions, from which r²SCAN relaxed it. A reconstruction may have been missed, and no other thickness was tried.", "The remaining notes are on the crystal's structure and ground state.", "r²SCAN can give a metal moments that are too large, or that the real one lacks, and can choose the wrong order."], "caution": "The crystal's structure or ground state is in some doubt; see the notes after the results.", "structure": {"cell": {"a": 2.985, "c": 5.984}, "sites": [["V", "2g", 0, 0, 0.2459], ["Mn", "1c", 0.5, 0.5, 0], ["Ru", "1d", 0.5, 0.5, 0.5]], "relaxed_in": "r²SCAN", "starting_structure": "a calculated one from the Open Quantum Materials Database", "slab": {"atoms": 32, "thickness_A": 11.9, "surface_cell": {"a": 2.98, "b": 11.97, "gamma": 90.0}}}, "values": {"surface_energy_J_per_m2": 2.68, "work_function_eV": 3.61, "tensile_surface_stress_averaged_over_directions_N_per_m": 1.7, "outer_atoms_move_out_from_slab_middle_A": {"V": -0.08}, "moment_within_spheres_of_topmost_atoms_μB": {"V": 2.17, "Mn": {"least": 2.87, "greatest": 3.86}, "Ru": 0.77}, "their_moment_within_spheres_in_the_crystal_μB": {"V": 1.47, "Mn": 2.75, "Ru": 0.45}}, "ground_state": {"method": "r²SCAN", "program": "dft", "energy_above_hull_meV_per_atom": 34, "magnetic_order": "ferrimagnetic"}, "notes_on_the_results": {"notes": ["The cut breaks 22.4 V–Mn (2.57 Å), 22.4 V–Ru (2.60 Å), 16.8 V–V (2.98 to 3.04 Å), 5.6 Mn–Mn (2.98 Å) and 5.6 Ru–Ru (2.98 Å) bonds per nm², for the two new faces together.", "Another cut of this face gives 2.53 J/m², as the mean of its two sides.", "The remaining notes are on the crystal's structure and ground state.", "Learned potentials relaxed some other structures of this formula and put them higher, and DFT didn't calculate them, so one may still be lower."]}, "run_times": {"this_property": ["The learned potential PET-OMat, first guess at the structure, which DFT may not use (4 atoms): 7 s on 4 vCPUs (AMD EPYC).", "The learned potential PET-OMat, screening and relaxations of candidate slabs, 3 runs (at most 96 atoms): from 29 s (1 face) to 91 s (14 faces) on 16 vCPUs, summing to 2.5 min.", "r²SCAN relaxation in a fixed cell, 5 runs (spin-polarised, cell with vacuum): from 39 s (20 atoms, 65 k-points, 6 steps) to 2.8 min (32 atoms, 52 k-points, 7 steps) on 16 vCPUs, summing to 7.2 min.", "r²SCAN single point, 7 runs (spin-polarised): from 20 s (8 atoms, 1,859 k-points) to 80 s (32 atoms, 95 k-points, cell with vacuum) on 16 vCPUs, summing to 5.0 min.", "r²SCAN single point, 3 runs (4 atoms, spin-polarised): from 30 s (3,971 k-points) to 88 s (4,123 k-points) on 4 vCPUs (Intel Xeon), summing to 3.0 min.", "Together these used 4.1 vCPU-hours.", "These runs were for 5 cuts of its faces together."]}}